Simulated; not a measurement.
{"material": "amorphous Ti₅₁Al₂₆Nb₁₈Zr₅ oxide", "family": "optical oxide films and glasses", "design": {"base": "Ti", "second": "Al", "second_percent": 26, "third": "Zr", "third_percent": 5, "fourth": "Nb", "fourth_percent": 18}, "nominal_atomic_percent": {"Al": 8.78, "Nb": 6.08, "O": 66.22, "Ti": 17.23, "Zr": 1.69}, "method": "The learned potential PET-MAD-S 1.6 cooled 6 melts of about 99 atoms (starting temperature 3000 to 3400 K) at 66 to 74 K/ps, with its pressure corrected to DFT's, to 45% of their starting temperature, and then to 300 K in a few ps. r²SCAN+rVV10 then relaxed each glass's atoms and volume at 0 K. Springs kept the hot anions from pairing. So fast a quench leaves more disorder than a real glass has, and the composition may really crystallise or unmix. VASP then calculated the cells in r²SCAN+rVV10 at one k-point, without spin. A cell counts as relaxed if no force is over 0.15 eV/Å. A learned potential proposes how the ions follow a strain or a field, and directions in which it slides are pinned. That can leave one cell's modulus a fifth too high. The moduli are Voigt's averages, an upper bound. Neighbours are counted within 1.32 times the cation's usual distance to its three nearest anions, and their means are over the cations. The mean bond length averages each kind of bond's median. The formation energy is from the elements' crystals and molecules, whose runs had their own cutoff and k-meshes, with no correction. The electrons' responses are plain r²SCAN's. The spectrum is of independent electrons on a finer mesh, with the empty bands raised by HSE06's shift. Tauc's line is fitted where α is 30,000 to 200,000 per cm, and no gap is given where it ends well below the cells' lowest transitions. The index is at 633 nm, from ε∞ in a finite field, with that spectrum's dispersion.", "check_against_measurements": {"summary": "Against measurements on dense films and bulk glasses of oxides and oxynitrides, this method's mean error, and its root-mean-square error in a change, were: density 1% low and 5% (45 cases); Young's modulus 18% low and 21% (29 cases); index 1% high and 3% (34 cases); dielectric constant κ 3% low and 37% (76 cases); Tauc gap 13% low and 23% (31 cases, and 1 with no value). Over amorphous materials of all sorts, they were 1% high and 2% for 50 bond lengths, and 1% high and 13% for 53 coordination numbers. No formation energy or thermal conductivity was compared.", "properties": {"density": {"bar": "met", "least_change_taken_as_resolved": "12%"}, "Young's modulus": {"bar": "missed, with an error in a change of 21% (23% among films), against a bar of 11% and 64% for predicting no change", "least_change_taken_as_resolved": "26%"}, "refractive index": {"bar": "missed, with an error in a change of 4.1% among films, against a bar of 3.5% and 19% for predicting no change", "least_change_taken_as_resolved": "7%"}, "dielectric constant κ": {"bar": "missed, with an error in a change of 37% (45% among films), against a bar of 15% and 90% for predicting no change", "least_change_taken_as_resolved": "57%"}, "Tauc gap": {"bar": "missed, with an error in a change of 23%, against a bar of 9% and 39% for predicting no change", "least_change_taken_as_resolved": "26%"}, "mean bond length": {"bar": "missed, with an error in a change of 2.7% among films, against a bar of 2% and 22% for predicting no change", "least_change_taken_as_resolved": "4%"}, "mean coordination number": {"bar": "missed, with an error in a change of 13% (15% among films), against a bar of 10% and 69% for predicting no change", "least_change_taken_as_resolved": "17%"}}}, "density_g_per_cm3": {"mean": 4.034, "standard_error": 0.041, "cells": 6}, "youngs_modulus_gpa": {"mean": 129.615, "standard_error": 3.549, "cells": 6}, "refractive_index": {"mean": 2.184, "standard_error": 0.021, "cells": 4}, "static_dielectric_constant": {"mean": 19.666, "standard_error": 1.163, "cells": 4}, "tauc_gap_ev": {"mean": 4.157, "standard_error": 0.041, "cells": 4}, "mean_coordination": {"mean": 5.5, "standard_error": 0.047, "cells": 6}, "mean_bond_length_angstrom": {"mean": 1.937, "standard_error": 0.006, "cells": 6}, "formation_energy_ev_per_atom": {"mean": -3.201, "standard_error": 0.005, "cells": 6}, "reuss_lower_bound_on_youngs_modulus_gpa": 120.604, "neighbours": {"Al": {"O": {"number": 4.692, "median_distance_angstrom": 1.81}}, "Nb": {"O": {"number": 5.972, "median_distance_angstrom": 2.002}}, "O": {"Al": {"number": 0.622, "median_distance_angstrom": 1.81}, "Nb": {"number": 0.548, "median_distance_angstrom": 2.002}, "Ti": {"number": 1.459, "median_distance_angstrom": 1.943}, "Zr": {"number": 0.176, "median_distance_angstrom": 2.14}}, "Ti": {"O": {"number": 5.608, "median_distance_angstrom": 1.943}}, "Zr": {"O": {"number": 6.9, "median_distance_angstrom": 2.14}}}, "spectrum": {"note": "Near and below the gap it includes the defect states that so fast a quench leaves.", "photon_energy_ev": [3.2, 3.7, 4.2, 4.7, 5.2, 5.7, 6.2, 6.7, 7.2], "epsilon_2": [0.0, 0.0, 0.043, 1.027, 3.198, 4.899, 5.399, 5.337, 5.05]}, "notes_on_the_results": {"remarks": ["HSE06's highest filled and lowest empty levels at Γ, which may be a defect's, lie 4.26, 4.24, 4.22, 4.29 eV apart in the cells. It puts the six levels on each side of the gap 1.19 eV further apart, on average, than r²SCAN does.", "Tauc's line is fitted to the cells' mean r²SCAN spectrum of independent electrons, raised by that much, where α is 30,000 to 200,000 cm⁻¹. α first reaches 10,000 cm⁻¹ at 4.35 eV and 100,000 cm⁻¹ at 4.75 eV.", "The cells' own indices are 2.182, 2.125, 2.221, 2.208, and those cells' mean density is 4.000 g/cm³."]}, "run_times": ["melt and quench on the learned potential PET-MAD-S 1.6 (with VASP's single points, to correct its pressure), 6 runs (98 to 100 atoms): 4,086 to 12,830 s each on 4 vCPUs (AMD EPYC, Intel Xeon).", "r²SCAN+rVV10 relaxation in VASP, 6 runs (98 to 100 atoms): 491 to 3,725 s each on 16 vCPUs (AMD EPYC, Intel Xeon).", "r²SCAN response to a field in VASP, 4 runs (98 to 100 atoms): 1,771 to 2,126 s each on 16 vCPUs (AMD EPYC).", "r²SCAN+rVV10 force constants in VASP, 4 runs (98 to 100 atoms): 604 to 1,047 s each on 16 vCPUs (AMD EPYC, Intel Xeon).", "r²SCAN+rVV10 elastic constants in VASP, 6 runs (98 to 100 atoms): 1,105 to 2,037 s each on 16 vCPUs (AMD EPYC, Intel Xeon).", "HSE06 levels in VASP, 4 runs (98 to 100 atoms): 205 to 378 s each on 16 vCPUs (AMD EPYC, Intel Xeon).", "r²SCAN optical spectrum in VASP, 4 runs (98 to 100 atoms): 880 to 1,066 s each on 16 vCPUs (AMD EPYC)."]}